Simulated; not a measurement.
{"formula": "Ca2Pt4GaGe3", "space_group": "P-4m2", "property": "electric field gradients and quadrupole couplings", "method": {"name": "r²SCAN", "program": "dft", "known_error": "These runs use's own PAW data, which differ from the ground state's."}, "notes": ["The gradients are for atoms at rest. Vzz is the tensor's principal value of largest size. A coupling is the size of eQVzz/h, for the isotope's tabulated quadrupole moment Q (Stone, IAEA, INDC(NDS)-0833, 2021). A site's number counts its element's sites in the structure's order.", "Spin–orbit coupling is left out, which can move the gradients at and beside Pt. In our tests it moved some heavy elements' by next to nothing, and Bi's in Bi₂Se₃ by over half."], "caution": "Some of these results are doubtful; see the notes after them.", "values": {"sites": {"Ca": {"Vzz_1e21_V_per_m2": 1.13, "asymmetry": 0.3, "isotope": "43Ca", "quadrupole_coupling_size_MHz": 1.12, "highest_NQR_line_MHz": 0.238}, "Pt1": {"Vzz_1e21_V_per_m2": 4.44, "asymmetry": 0.0, "Vzz_axis": "along c"}, "Pt2": {"Vzz_1e21_V_per_m2": 4.55, "asymmetry": 0.0, "Vzz_axis": "along c"}, "Pt3": {"Vzz_1e21_V_per_m2": 9.7, "asymmetry": 0.18, "Vzz_axis": "at right angles to c"}, "Ga": {"Vzz_1e21_V_per_m2": -4.08, "asymmetry": 0.0, "isotope": "69Ga", "quadrupole_coupling_size_MHz": 16.9, "highest_NQR_line_MHz": 8.44}, "Ge1": {"Vzz_1e21_V_per_m2": -4.53, "asymmetry": 0.0, "isotope": "73Ge", "quadrupole_coupling_size_MHz": 21.4, "highest_NQR_line_MHz": 3.57}, "Ge2": {"Vzz_1e21_V_per_m2": -3.98, "asymmetry": 0.17, "isotope": "73Ge", "quadrupole_coupling_size_MHz": 18.9, "highest_NQR_line_MHz": 3.13}}}, "structure": {"cell": {"a": 4.223, "c": 10.45}, "sites": [["Ca", "2g", 0, 0.5, 0.2518], ["Pt", "1a", 0, 0, 0], ["Pt", "1b", 0.5, 0.5, 0], ["Pt", "2g", 0, 0.5, 0.6334], ["Ga", "1c", 0.5, 0.5, 0.5], ["Ge", "1d", 0, 0, 0.5], ["Ge", "2g", 0, 0.5, 0.8668]], "relaxed_in": "r²SCAN", "starting_structure": "a calculated one from the Alexandria database"}, "ground_state": {"method": "r²SCAN", "program": "dft", "energy_above_hull_meV_per_atom": 3, "magnetic_order": "none"}, "notes_on_the_results": {"notes": ["By Löwdin's projections in the DFT code, Pt1's d orbitals hold 9.01 electrons, and dxy + dx²−y² − (dxz + dyz)/2 − dz² is −0.06, with z along the axis of Vzz; Pt2's d orbitals hold 9.01 electrons, and dxy + dx²−y² − (dxz + dyz)/2 − dz² is −0.05, with z along the axis of Vzz; Pt3's d orbitals hold 9.02 electrons, and dxy + dx²−y² − (dxz + dyz)/2 − dz² is 0.00, with z along the axis of Vzz. These counts move charge from anions to cations, so they compare only between sites with like neighbours, and to about 0.03 electron. A positive imbalance makes Vzz more positive, but uneven p orbitals, which aren't counted, often outweigh it.", "The gradient at Pt1, Pt2 and Pt3 is what is left of large parts that cancel.", "At Ca, Ga, Ge1 and Ge2, a coarser mesh of k-points may change the gradient by up to a quarter, or by 0.04 × 10²¹ V/m² where it is small.", "We haven't compared a gradient at Pt1, Pt2 and Pt3 with measurement, so the known error doesn't cover it."]}, "run_times": {"this_property": ["r²SCAN single point with electric field gradients (10 atoms, 2,250 k-points): 3.4 min on 4 vCPUs (Intel Xeon).", "r²SCAN single point with electric field gradients on a coarser k-mesh as a check (10 atoms, 968 k-points): 1.9 min on 4 vCPUs (Intel Xeon).", "r²SCAN single point (10 atoms, 486 k-points): 39 s on 4 vCPUs (AMD EPYC).", "Together these used 24 vCPU-minutes."]}}